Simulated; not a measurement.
{"formula": "Sr2PdGa3", "space_group": "Pmm2", "property": "relaxed structure and formation energy", "method": {"name": "r²SCAN", "program": "dft", "known_error": "On alloys and other crystals with few anions or none in our tests, it missed measured formation enthalpies by 0.05 eV per atom and volumes by 1.5% on average. Its competing phases and elements may have used any of our builds. Put on one zero, their energies agreed within 0.13 meV per atom in nine of ten, but about one magnetic run in fifty ended in another state."}, "notes": ["A learned potential took the relaxation's first steps, and DFT finished it. No distortion of lower symmetry was looked for, except any that an order of spins or orbitals brings, so the crystal may be unstable against one.", "The hull is built from a list of measured and predicted phases of these elements, in the same method. Most of those were relaxed by a learned potential and then loosely by DFT, which in a few left the potential's cell as it was.", "In our tests the cohesive energies of 22 transition metals missed by 0.4 eV per atom on average, and a compound carries its elements' errors in proportion.", "The states at the Fermi level are averaged over about 0.1 eV.", "A label such as Sr1 counts that element's sites, in the structure's order.", "The formation energy is relative to fcc Sr (ferromagnetic in r²SCAN, unlike the real metal; the moments lower that metal by about 8 meV per Sr atom), fcc Pd (ferromagnetic in r²SCAN, unlike the real metal; the moments lower that metal by about 10 meV per Pd atom) and α-Ga.", "Our list of phases has no other structure of this formula, so none was compared."], "structure": {"cell": {"a": 4.607, "b": 4.33, "c": 7.571}, "sites": [["Sr", "1a", 0, 0, 0], ["Sr", "1b", 0, 0.5, 0.4903], ["Pd", "1c", 0.5, 0, 0.3276], ["Ga", "1c", 0.5, 0, 0.6626], ["Ga", "1d", 0.5, 0.5, 0.1596], ["Ga", "1d", 0.5, 0.5, 0.8253]], "relaxed_in": "r²SCAN", "before_relaxation": {"source": "a calculated one from the Alexandria database", "space_group": "Pmm2", "cell": {"a": 4.359, "b": 4.431, "c": 7.857}, "sites": [["Sr", "1a", 0, 0, 0], ["Sr", "1b", 0, 0.5, 0.4817], ["Pd", "1c", 0.5, 0, 0.3243], ["Ga", "1c", 0.5, 0, 0.6542], ["Ga", "1d", 0.5, 0.5, 0.1584], ["Ga", "1d", 0.5, 0.5, 0.8228]]}}, "values": {"formation_energy_eV_per_atom": -0.62, "energy_above_hull_meV_per_atom": 41, "cohesive_energy_eV_per_atom": 3.32, "band_gap_eV": 0.0, "states_at_fermi_level_per_eV_per_atom": 0.57, "unenhanced_sommerfeld_coefficient_mJ_per_K2_per_mol_of_atoms": 1.33, "density_g_per_cm3": 5.4, "volume_Å3_per_atom": 25.17, "magnetic_order": "none", "dimensions_of_bonding": 3, "is_polar": true, "nearest_neighbours_Å": {"Ga–Ga": 2.49, "Pd–Ga": 2.51, "Sr–Ga": 3.38, "Sr–Pd": 3.38}, "neighbours": {"Sr1": "10 Ga (4 at 3.38, 4 at 3.43 and 2 at 3.44 Å) and 2 Pd at 3.38 Å", "Sr2": "4 Pd at 3.39 Å and 8 Ga (2 at 3.40, 4 at 3.42 and 2 at 3.43 Å)", "Pd": "3 Ga (2 at 2.51 and 1 at 2.54 Å) and 6 Sr (2 at 3.38 and 4 at 3.39 Å)", "Ga1": "2 Ga at 2.49 Å, 1 Pd at 2.54 Å and 6 Sr (4 at 3.42 and 2 at 3.44 Å)", "Ga2": "2 Pd at 2.51 Å, 1 Ga at 2.53 Å and 6 Sr (4 at 3.38 and 2 at 3.40 Å)", "Ga3": "3 Ga (2 at 2.49 and 1 at 2.53 Å) and 6 Sr at 3.43 Å"}, "lowest_mixture_of_other_formulas": [{"formula": "SrGa2", "space_group": "P6/mmm", "share_of_atoms": 0.5, "formation_energy_eV_per_atom": -0.602, "structure_is_from": "the Materials Project"}, {"formula": "SrPdGa", "space_group": "P2_1/c", "share_of_atoms": 0.5, "formation_energy_eV_per_atom": -0.72, "structure_is_by_analogy": true}], "energy_above_that_mixture_meV_per_atom": 41}, "notes_on_the_results": {"notes": ["The relaxed crystal is itself among the listed phases, one from Alexandria.", "No moments survive from a start with parallel spins. The first, coarse run had moments, which died in the relaxation."]}, "run_times": {"relaxation_and_ground_state": ["The learned potential PET-MAD, first guess at the structure, which DFT may not use (6 atoms): 9 s on 4 vCPUs (AMD EPYC).", "r²SCAN single point, 4 runs (6 atoms): from 13 s (192 k-points, light settings) to 60 s (630 k-points) on 4 vCPUs (Intel Xeon), summing to 2.5 min.", "r²SCAN relaxation, 2 runs (6 atoms): 21 s (630 k-points, 6 steps) and 28 s (240 k-points, spin-polarised, 5 steps) on 16 vCPUs (Intel Xeon).", "r²SCAN single point with band energies (6 atoms, 280 k-points, bands at 254 k-points): 10 s on 16 vCPUs (Intel Xeon).", "Together these used 26 vCPU-minutes."]}}